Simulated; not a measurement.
{"series": "Core levels of oxidants, as free molecules", "what_changes": "the oxidant", "about": "These values are gathered from the members' own records, and the series may have further members that aren't given here. A pair of members is compared in the methods that have both. The methods disagree on it if two put it in opposite orders, each by more than any stated margin, and it's otherwise too close to tell if one is within that margin. Signs are counted likewise. A percentage is null where the mean size is within the margin. Agreement between methods doesn't show that they're right.", "quantities": [{"quantity": "O 1s binding energy from the vacuum level, in eV", "methods_and_checks": ["Plane-wave PAW DFT in VASP 6.6.1, as the difference of total energies with and without a core hole, corrected on a surface for the hole's periodic images. Each functional takes the same structure, which r²SCAN+rVV10 in our DFT code relaxed, mostly from a learned potential's proposal. Each element's binding energies are tied to one measured line, so the functionals' agreement on their size shows little, and it's their changes between members that test them. The runs have a frozen core, and on our test molecules r²SCAN's 2p shifts of Al, Si, P and S were on average 6 to 7% larger than all-electron PySCF's, by up to 0.6 eV, and some metals' were off by as large a share or more. A small shift whose initial- and final-state parts nearly cancel can be off by a larger one. A member with unlike atoms of an element gives the sort that its note names. Unless the quantity names an element, that atom can be of another element from one member to the next, as the one that binds comes first. Outside metals each face has its own zero, its vacuum level, so a change of binding energy between faces includes that of their potentials, and spectra wouldn't show it as it stands. Members can differ in their site and coverage, and their own records have the known errors."], "members": [{"member": "H2O", "note": "1s of O bonded to 2 H", "r²SCAN": 539.9, "HSE06": 539.9, "RPBE": 539.9, "PBEsol": 539.9}, {"member": "H2O2", "note": "1s of O bonded to H and O", "r²SCAN": 540.88, "HSE06": 540.89, "RPBE": 540.85, "PBEsol": 540.97}, {"member": "O3", "note": "1s of O bonded to O", "r²SCAN": 541.75, "HSE06": 541.75, "RPBE": 541.58, "PBEsol": 541.77}, {"member": "N2O", "note": "1s of O bonded to N", "r²SCAN": 541.8, "HSE06": 541.68, "RPBE": 541.64, "PBEsol": 541.82}, {"member": "CO2", "note": "1s of O bonded to C", "r²SCAN": 541.44, "HSE06": 541.42, "RPBE": 541.26, "PBEsol": 541.42}], "agreement": {"margin": 0.1, "all methods": {"on_each_member's_sign": {"agree": 5, "disagree": 0}, "on_each_pair's_order": {"agree": 9, "disagree": 0, "too_close_to_tell": 1}}, "HSE06 against r²SCAN": {"on_each_member's_sign": {"agree": 5, "disagree": 0}, "on_each_pair's_order": {"agree": 9, "disagree": 0, "too_close_to_tell": 1}, "mean_difference": -0.026, "mean_absolute_difference_as_percent_of_the_mean_size": 0.0, "mean_absolute_difference_in_changes_between_members_as_percent_of_their_mean_size": 6.0}, "RPBE against r²SCAN": {"on_each_member's_sign": {"agree": 5, "disagree": 0}, "on_each_pair's_order": {"agree": 9, "disagree": 0, "too_close_to_tell": 1}, "mean_difference": -0.108, "mean_absolute_difference_as_percent_of_the_mean_size": 0.0, "mean_absolute_difference_in_changes_between_members_as_percent_of_their_mean_size": 10.7}, "PBEsol against r²SCAN": {"on_each_member's_sign": {"agree": 5, "disagree": 0}, "on_each_pair's_order": {"agree": 9, "disagree": 0, "too_close_to_tell": 1}, "mean_difference": 0.022, "mean_absolute_difference_as_percent_of_the_mean_size": 0.0, "mean_absolute_difference_in_changes_between_members_as_percent_of_their_mean_size": 5.1}}}]}